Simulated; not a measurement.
{"formula": "CaRh3B2", "space_group": "P6/mmm", "property": "surface energy and work function", "of": {"face": "(1 1 -2 0)", "termination": "half a plane of Rh, with CaRhB2 at 1.39 Å beneath it as cut"}, "method": {"name": "r²SCAN on a slab", "program": "dft", "known_error": "In our r²SCAN tests, work functions were 0.2 eV too low on average and up to 0.7 (37 faces of 16 crystals), and five elements' mean surface energies within 21% of measurement; compounds' are untested."}, "notes": ["The surface stress is rough: in our test on one face of a metal, it went from 0.8 to 1.9 N/m with the mesh and the thickness.", "The cut leaves half of one plane on each side, and a face that ends in a whole plane can have very different values.", "The cut breaks 28.5 Ca–Rh (3.14 Å), 14.3 Ca–B (3.21 Å), 14.3 Rh–B (2.17 Å) and 14.3 Rh–Rh (2.78 Å) bonds per nm², for the two new faces together.", "The slab is bare and stoichiometric. A learned potential (PET-OMat) chose its cut and starting positions, from which r²SCAN relaxed it. A reconstruction may have been missed, and no other thickness was tried."], "structure": {"cell": {"a": 5.56, "c": 2.914}, "sites": [["Ca", "1a", 0, 0, 0], ["Rh", "3g", 0.5, 0, 0.5], ["B", "2c", "1/3", "2/3", 0]], "relaxed_in": "r²SCAN", "starting_structure": "a measured one from the Crystallography Open Database", "slab": {"atoms": 30, "thickness_A": 13.9, "surface_cell": {"a": 2.91, "b": 9.63, "gamma": 90.0}}}, "values": {"surface_energy_J_per_m2": 2.19, "work_function_eV": 3.9, "tensile_surface_stress_averaged_over_directions_N_per_m": -0.1, "outer_atoms_move_out_from_slab_middle_A": {"Rh": -0.07}}, "ground_state": {"method": "r²SCAN", "program": "dft", "energy_above_hull_meV_per_atom": 0, "magnetic_order": "none"}, "notes_on_the_results": {"notes": ["Another cut of this face gives 2.36 J/m², as the mean of its two sides."]}, "run_times": {"this_property": ["The learned potential PET-OMat, first guess at the structure, which DFT may not use (6 atoms): 8 s on 4 vCPUs (AMD EPYC).", "The learned potential PET-OMat, screening and relaxations of candidate slabs, 4 runs (at most 112 atoms): from 31 s (1 face) to 3.2 min (10 faces) on 16 vCPUs (AMD EPYC), summing to 5.1 min.", "r²SCAN relaxation in a fixed cell, 7 runs (cell with vacuum): from 17 s (18 atoms, 91 k-points, 5 steps) to 72 s (30 atoms, 52 k-points, 5 steps) on 16 vCPUs, summing to 4.5 min.", "r²SCAN single point, 9 runs: from 10 s (12 atoms, 1,380 k-points) to 3.5 min (60 atoms, 60 k-points, cell with vacuum) on 16 vCPUs, summing to 8.6 min.", "r²SCAN single point, 3 runs (6 atoms): from 12 s (2,300 k-points) to 39 s (2,660 k-points) on 4 vCPUs (Intel Xeon), summing to 77 s.", "Together these used 5.0 vCPU-hours.", "These runs were for 7 cuts of its faces together."]}}